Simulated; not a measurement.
{"step": "MoO2I2* → MoOI2* + O*", "covered_by": "NH*, 14 in the cell, or 12.6 a nm²", "face": "Mo(321)", "about": "Part of a network of reactions for the thermal atomic layer deposition of Mo on itself. The slab was cut from the crystal at rev-vdW-DF2's lattice (a = 3.149 Å), and is 8.2 Å thick, with its lowest 45% of atoms held. It has narrow (110) terraces, between close-packed steps. In rev-vdW-DF2's tests of this slab with Cl, CO and an adatom, a finer k-mesh than the energies' moved an energy of adsorption by up to 0.02 eV (0.9%), a wider cell (where the site was the same) by 0.010 eV (0.5%), and more held layers by 0.007 eV (0.4%), where the percentages are of those energies' mean size.", "method": "Plane-wave PAW DFT in our DFT code. rev-vdW-DF2 made the structures and vibrations, from starts that learned potentials proposed, and r²SCAN+rVV10, optB88-vdW and RPBE are single points on those structures. optB88-vdW is close kin to rev-vdW-DF2, so their agreement shows little. RPBE has no dispersion, so it binds large fragments too weakly, to the slab and to each other. A star marks what is adsorbed. Energies are electronic, with no zero-point energy unless they say so. PET-MAD ran with D3 dispersion. The slab is Mo66, with its lowest 30 atoms held, in a cell of 1.11 nm² by 25 Å, with a dipole correction. Its k-mesh is 2×2 shifted for structures and 3×3 for energies, which are extrapolated from a Gaussian smearing of 0.2 eV. Each energy had a search for lower electronic states. rev-vdW-DF2's also tested for a magnet, and the other methods have spin only where it found one. In a bond or a structure the slab's atoms are marked (s) and the layer's (l), and z is from the slab's highest atom under the layer alone. Atoms count as bonded within 1.22 times the sum of their covalent radii plus 0.1 Å, and hollows of different stacking aren't told apart. Wavenumbers are with the slab held still, so by the reduced mass the stretch of a bond to one of its atoms is too low, by up to about half where that atom is much the lighter. The layer is held still too, so the stretch of a heavy atom's bond to one of its light atoms can be several times too low. The layer's copies are spectators, and whatever the equation names is added to them. Every structure has that same count, which stay whole on the slab but are arranged anew, and its energy is taken against the layer alone, as its own search arranged it, which needn't be the lowest way. What is added can squeeze the spectators into the rest of a small cell, which can cost more than on a wide face at this coverage. Only a metal atom that is added, bare or in a complex, may bond to spectators, and not if one of its ligands is their like. Any other bond to one counts as another species, and so as another step. Whether such a layer would form, or last at a process's temperature, isn't tested here. Each reactant and product is at its lowest found, in a cell of its own with the whole layer. But MoO2I2* was sought by landing the free molecule, so a lower form may lie behind a barrier. A path may pass through such a form, and the values still count from the given one.", "the_layer_alone_in_rev-vdW-DF2": {"copies_by_their_bonds": {"N to 3 Mo": 6, "N to 4 Mo": 6, "N to 2 Mo": 2}}, "search": "The learned potential PET-MAD began 18 scans and 40 guesses with the bonds half made, tried tops in 80 further arrangements of the spectators, and refined the lowest. DFT tried 2 of its lowest paths, and a lower one may exist. Moves between sites, of the spectators too, are taken to be faster than the step.", "known_errors": ["Against 15 barriers of small molecules on Ru, Rh, Ir and NiAl, derived from measurements (three are those of functionals that match molecular beams, one of them RPBE), the mean absolute error was 0.41 eV (46% of the mean size) in rev-vdW-DF2, 0.50 (55%) in r²SCAN+rVV10, 0.35 (39%) in optB88-vdW and 0.16 (18%) in RPBE. On average rev-vdW-DF2 put the 7 from the gas 0.56 eV (77%) too low, the 5 splittings on the surface 0.29 eV (31%) too low and the 3 recombinations 0.28 eV (22%) too high. In rev-vdW-DF2, 29 differences between them of over 0.2 eV (0.87 on average) were 58% off, and 86% had the right sign. So rev-vdW-DF2 missed our pass mark (0.2 eV and 25%, with differences under 50% off and 85% right in sign). RPBE met it. Trends between faces are barely tested. No measured case had a halogen, a precursor or a large ligand, or was on Mo or a silicide.", "In all 26 whole reactions that were checked against tabulated enthalpies (of metal halides, carbonyls and RuO₄), all four methods put the way from the gaseous precursor to the film too far uphill, by a mean 1.6 to 1.9 eV a molecule (47% to 57% of the mean size). Their spread doesn't show this error, and how it's shared among the steps is unknown.", "That check is of clean faces. Among spectators only two values were checked, water's binding among O on Ru and CO's barrier to burning among O on Rh (with 0.44 of a layer, against the measured 0.5), and the mean absolute error was 0.18 eV (20% of the mean size) in rev-vdW-DF2, 0.33 (37%) in r²SCAN+rVV10, 0.18 (21%) in optB88-vdW and 0.27 (30%) in RPBE. These are too few for a pass.", "A lower arrangement may exist. A fragment that is no step's reactant has seldom had such a start.", "Of 161 random states and tops on covered faces, a search twice as long from another seed found one lower by over 0.1 eV for 29 (18%), by 1.12 eV at most, and only a higher one for 25. It found one for 1 of the 2 that had none.", "In 14 random cases with no spin in the narrower cells, VASP's r²SCAN+rVV10 gave the saddles' heights over their two ends within 0.008 eV of this program's on average (1.0% of their mean size), and 0.04 eV at worst."], "outcome": "The top is a saddle that was converged on DFT's forces, with a negative curvature along its mode. DFT relaxations from its two sides gave the structures before and after it. Those could stop at 0.05 eV/Å, so either may be a shelf and no true minimum.", "top_above_the_reactants_eV": {"covered": {"rev-vdW-DF2": 1.04, "r²SCAN+rVV10": 1.09, "optB88-vdW": 1.1, "RPBE": 1.3, "range": "0.26 eV, 23% of their mean size (0.06 eV without RPBE)"}, "clean": {"rev-vdW-DF2": 0.19, "r²SCAN+rVV10": 0.18, "optB88-vdW": 0.15, "RPBE": 0.09}}, "top_above_the_free_molecule_eV": {"covered": {"rev-vdW-DF2": -3.03, "r²SCAN+rVV10": -3.56, "optB88-vdW": -3.04, "RPBE": -0.96, "range": "2.60 eV, 98% of their mean size (0.53 eV without RPBE)", "signs": "agree"}, "clean": {"rev-vdW-DF2": -6.87, "r²SCAN+rVV10": -7.63, "optB88-vdW": -6.74, "RPBE": -4.72}}, "rise_of_the_top_from_the_clean_face_eV": {"rev-vdW-DF2": 3.84, "r²SCAN+rVV10": 4.07, "optB88-vdW": 3.71, "RPBE": 3.76, "range": "0.36 eV, 9% of their mean size (0.36 eV without RPBE)", "signs": "agree"}, "entrance": "PET-MAD pressed the molecule through the layer onto the slab and lifted it off in several ways, and DFT relaxed only the highest point of the lowest one or two, with the height of its centre held and springs that keep its bonds from stretching far, which can raise it. A point whose layer then moved by over 0.8 Å is passed over, so the easiest way in may be lower. It lay 4.5 Å from the slab, and at -0.83 eV against the free molecule in rev-vdW-DF2. So no clear barrier over the gas was seen, but the potential may hide one further in. The layer moved by up to 0.3 Å in that relaxation, so a point further in may lie higher.", "rates": {"about": "By transition-state theory, at kT/h over the highest in free energy of the top and the two sides, with no tunnelling, diffusion or count of equivalent paths. Where two fragments meet, a constant is per site, and is to be multiplied by both coverages. The adsorbate's atoms vibrate harmonically on a rigid slab, with imaginary modes and those under 50 cm⁻¹ raised to that, which understates the entropy of what is loosely bound. They leave out the layer's own vibrations and the entropy of its arrangements. The products apart have no energy here, so no rise to them is counted.", "°C": [200, 300, 400], "forward": {"rev-vdW-DF2_zero_point_change_to_the_top_eV": -0.01, "rev-vdW-DF2_prefactor_over_the_top_at_300_°C_per_s": "1.0e+12", "log10_rate_constant_per_s": {"rev-vdW-DF2": [1.0, 2.9, 4.3], "r²SCAN+rVV10": [0.5, 2.5, 3.9], "optB88-vdW": [0.3, 2.4, 3.8], "RPBE": [-1.8, 0.6, 2.3], "range": [2.8, 2.3, 2.0], "range_without_RPBE": [0.7, 0.5, 0.5]}}, "from_the_gas": {"about": "Of an ideal gas that is trapped at every collision, and then either leaves or takes this step, on 15 sites a nm². It assumes a free way to where the path begins, which may be a ready hole in the layer, so the real chance may be orders of magnitude lower.", "collisions_per_site_and_s_at_10_Pa": [4100.0, 3800.0, 3500.0], "log10_chance_per_collision_if_the_way_in_is_free": {"rev-vdW-DF2": [0.0, 0.0, 0.0], "r²SCAN+rVV10": [0.0, 0.0, 0.0], "optB88-vdW": [0.0, 0.0, 0.0], "RPBE": [0.0, 0.0, -0.1], "range": [0.0, 0.0, 0.1], "range_without_RPBE": [0.0, 0.0, 0.0]}}}, "in_rev-vdW-DF2": {"apart": {"MoO2I2*": "Mo to 2 Mo; I to 2 Mo; O to 2 Mo"}, "along_the_path": {"before": {"eV_against_the_top_on_the_structures_mesh": -0.18, "parting_Mo1–O4_Å": 2.08, "bonded": "Mo to 4 Mo; O to 2 Mo (×2); Mo to a spectator's N"}, "top": {"eV_against_the_top_on_the_structures_mesh": 0.0, "parting_Mo1–O4_Å": 2.57, "bonded": "Mo to 6 Mo; O to 2 Mo (×2); Mo to a spectator's N (×2)"}, "after": {"eV_against_the_top_on_the_structures_mesh": -0.54, "parting_Mo1–O4_Å": 3.28, "bonded": "Mo to 6 Mo; O to 2 Mo (×2); Mo to a spectator's N (×2)"}}, "at_the_top": {"bonds_to_the_slab_Å": {"Mo1–Mo(s)": [2.67, 2.99, 3.02, 3.3, 3.34, 3.4], "O4–Mo(s)": [1.94, 2.02], "O5–Mo(s)": [2.04, 2.05]}, "own_bonds_Å": {"Mo1–I2": 2.77, "Mo1–I3": 3.02, "Mo1–O5": 1.98}, "bader_charge_e": -1.55, "bader_charges_e": {"Mo1": 1.3, "I2": -0.38, "I3": -0.47, "O4": -0.98, "O5": -1.01}, "work_function_eV": {"the_layer_alone": 3.3, "with_it": 4.73}, "wavenumbers_cm-1": "56i 31 54 68 77 91 131 157 184 218 376 444 493 539 570", "to_the_nearest_spectators_Å": ["Mo1–N(l) 2.06", "Mo1–N(l) 2.49", "I2–H(l) 2.37"], "structure_Å": "Mo1 0.00 0.00 1.07; I2 1.74 -0.62 3.13; I3 -1.30 1.74 3.17; O4 0.09 -2.55 1.31; O5 -1.79 -0.81 1.33; Mo(s) -0.82 0.30 -1.80; Mo(s) 1.16 -1.43 -1.68; Mo(s) 0.08 2.77 -0.91; Mo(s) 2.09 1.00 -0.87; Mo(s) -1.15 -2.10 -0.11; Mo(s) -3.11 -0.20 -0.12; Mo(s) 0.92 -3.88 0.03; N(l) 1.00 1.76 0.71; N(l) -1.64 1.38 -0.19; H(l) 3.25 0.21 1.51"}}, "doubts": ["Some of these results are doubtful; see the notes after them."], "notes_on_the_results": {"doubts": ["On PET-MAD 8 of 56 starts of MoO2I2* broke up, so it may split where it reaches the slab, as most of those starts put it in a ready hole in the layer. Its state is only the lowest that stayed whole.", "On PET-MAD 84 of 112 starts of MoO2I2* on the clean face broke up, so it may split as it lands. Its state is only the lowest that stayed whole."]}, "run_times": ["a search for a fragment's layers with the learned potential PET-MAD (114 atoms): 2,376 s on 16 vCPUs (AMD EPYC).", "anneals by molecular dynamics, and relaxations with a learned potential, and not DFT (94 atoms): 99 s on one shared H100.", "relaxations with a learned potential, and not DFT (94 atoms): 1 s on one shared H100.", "rev-vdW-DF2 relaxation of a slab in our DFT code, 5 runs (94 atoms): 85 to 235 s each on 16 vCPUs (AMD EPYC, Intel Xeon).", "rev-vdW-DF2 single point on a slab in our DFT code, with a search for lower electronic states, 3 runs (94 to 99 atoms): 27 to 2,305 s each on 16 vCPUs (AMD EPYC, Intel Xeon).", "a search for a fragment's poses with the learned potential PET-MAD (71 atoms): 1,011 s on 16 vCPUs (AMD EPYC).", "a search for a step's saddles with the learned potential PET-MAD, 2 runs (71 to 99 atoms): 445 to 1,870 s each on 16 vCPUs (AMD EPYC).", "a search for a fragment's poses among spectators with the learned potential PET-MAD (99 atoms): 1,791 s on 16 vCPUs (Intel Xeon).", "rev-vdW-DF2 search for a saddle and its ends in our DFT code, with the learned potential PET-MAD choosing the steps (99 atoms): 2,167 s on 16 vCPUs (Intel Xeon).", "r²SCAN+rVV10 single point on a slab in our DFT code, with a search for lower electronic states, 2 runs (94 to 99 atoms): 250 to 358 s each on 16 vCPUs (AMD EPYC, Intel Xeon).", "optB88-vdW single point on a slab in our DFT code, with a search for lower electronic states, 2 runs (94 to 99 atoms): 57 to 75 s each on 16 vCPUs (AMD EPYC).", "RPBE single point on a slab in our DFT code, with a search for lower electronic states, 2 runs (94 to 99 atoms): 61 to 80 s each on 16 vCPUs (AMD EPYC, Intel Xeon).", "rev-vdW-DF2 force constants of an adsorbate by finite differences in our DFT code (99 atoms): 972 s on 16 vCPUs (Intel Xeon)."]}